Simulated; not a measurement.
{"formula": "As2O3", "space_group": "P2_1/c", "property": "electric field gradients and quadrupole couplings", "method": {"name": "r²SCAN+rVV10", "program": "dft", "known_error": "In our tests on 74 crystals, 83 quadrupole couplings of various elements lay typically 10% from the measured ones, and within 25% four times in five, though small ones can be far off."}, "notes": ["The gradients are for atoms at rest. Vzz is the tensor's principal value of largest size. A coupling is the size of eQVzz/h, for the isotope's tabulated quadrupole moment Q (Stone, IAEA, INDC(NDS)-0833, 2021). A site's number counts its element's sites in the structure's order.", "The remaining notes are on the crystal's structure and ground state.", "The gap in r²SCAN+rVV10 is typically 20 to 30% too narrow, by our tests."], "values": {"sites": {"As1": {"Vzz_1e21_V_per_m2": -27.6, "asymmetry": 0.16, "Vzz_axis": "at 58° to its shortest bond (to O)", "isotope": "75As", "quadrupole_coupling_size_MHz": 208, "highest_NQR_line_MHz": 104}, "As2": {"Vzz_1e21_V_per_m2": -27.8, "asymmetry": 0.08, "Vzz_axis": "at 65° to its shortest bond (to O)", "isotope": "75As", "quadrupole_coupling_size_MHz": 209, "highest_NQR_line_MHz": 105}, "O1": {"Vzz_1e21_V_per_m2": 11.9, "asymmetry": 0.63, "isotope": "17O", "quadrupole_coupling_size_MHz": 7.34, "highest_NQR_line_MHz": 2.06}, "O2": {"Vzz_1e21_V_per_m2": 12.5, "asymmetry": 0.42, "isotope": "17O", "quadrupole_coupling_size_MHz": 7.72, "highest_NQR_line_MHz": 2.24}, "O3": {"Vzz_1e21_V_per_m2": 11.9, "asymmetry": 0.55, "isotope": "17O", "quadrupole_coupling_size_MHz": 7.37, "highest_NQR_line_MHz": 2.1}}}, "structure": {"cell": {"a": 4.525, "b": 12.844, "c": 6.68, "beta": 127.92}, "sites": [["As", "4e", 0.1551, 0.1481, 0.1493], ["As", "4e", 0.2852, 0.099, 0.7413], ["O", "4e", -0.0006, 0.5997, 0.6564], ["O", "4e", 0.1408, 0.2176, 0.5678], ["O", "4e", 0.3129, 0.6399, 0.4491]], "relaxed_in": "r²SCAN+rVV10", "starting_structure": "a measured one from the Crystallography Open Database"}, "ground_state": {"method": "r²SCAN+rVV10", "program": "dft", "energy_above_hull_meV_per_atom": 0, "magnetic_order": "none"}, "notes_on_the_results": {"notes": ["By Löwdin's projections, As1's p orbital along the axis of Vzz holds 0.97 electrons, and the two across it 0.56 each on average; As2's p orbital along the axis of Vzz holds 1.00 electrons, and the two across it 0.57 each on average. These counts move charge from anions to cations, so they compare only between sites with like neighbours, and to about 0.03 electron. In our tests such counts followed large changes of a gradient, but not always those of about 10%."]}, "run_times": {"this_property": ["r²SCAN+rVV10 single point with electric field gradients (20 atoms, 120 k-points): 11 s on 16 vCPUs (AMD EPYC).", "r²SCAN+rVV10 single point (20 atoms, 120 k-points): 16 s on 16 vCPUs (AMD EPYC).", "Together these used 7.2 vCPU-minutes."]}}